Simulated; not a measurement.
{"formula": "Ti4CoSn", "space_group": "P4/mcc", "property": "magnetic ground state among collinear orders", "method": {"name": "r²SCAN", "program": "dft", "known_error": "On metals with no moment on V to Ni or in an f shell in our tests, it told rightly whether a magnet has a net moment or is an antiferromagnet in 4 of 7, gave moments to 7 of 18 that have no magnetic order, and made weak magnets' moments several times too large. Its competing phases and elements may have used any of our builds. Put on one zero, their energies agreed within 0.13 meV per atom in nine of ten, but about one magnetic run in fifty ended in another state."}, "notes": ["The moments are spins alone, and a site's is that within a sphere whose radius is about 0.4 of its atom's shortest bond.", "The values with spin–orbit coupling rest on a further run, with no atom moved and the spins started along c. All the others leave it out.", "r²SCAN puts the magnetic metals Cr, Fe and Co too low in energy beside many of their compounds, so one that has been made can seem unstable, most of all where that element is among its competing phases."], "caution": "Some of these results are doubtful; see the notes after them.", "structure": {"cell": {"a": 6.202, "c": 5.34}, "sites": [["Ti", "8m", 0.1325, 0.3178, 0], ["Co", "2a", 0, 0, 0.25], ["Sn", "2c", 0.5, 0.5, 0.25]], "relaxed_in": "r²SCAN", "starting_structure": "a guess, made by putting other elements into a structure that a learned potential had relaxed, and scaling its cell"}, "values": {"magnetic_order": "antiferromagnetic", "kind_of_order_is_decided_in_this_method": false, "net_moment_μB_per_formula_unit": 0.0, "site_moments_μB": {"Ti": [0.38, -0.38]}, "with_spin_orbit": {"sizes_of_spin_moments_μB": {"Ti": 0.38}}, "without_it_on_the_same_k_points": {"sizes_of_spin_moments_μB": {"Ti": 0.38}}, "list_of_orders": [{"order": "the ground state's order (spins opposed in all of the Ti–Ti pairs at 3.01 Å, none at 3.11 Å and all at 3.13 Å)", "energy_meV_per_magnetic_atom": -10.8}, {"order": "spins opposed in all of the Ti–Ti pairs at 3.01 Å, all at 3.11 Å and none at 3.13 Å", "energy_meV_per_magnetic_atom": -10.5}, {"order": "spins opposed in none of the Ti–Ti pairs at 3.01 Å, all at 3.11 Å and all at 3.13 Å", "energy_meV_per_magnetic_atom": -8.9}, {"order": "Co opposed to Ti (spins opposed in all of the Co–Ti pairs at 2.51 Å, none of the Ti–Ti pairs at 3.01 Å, none at 3.11 Å and none at 3.13 Å) (0.2 μB on Ti and 0.2 μB on Co)", "energy_meV_per_magnetic_atom": 0}]}, "ground_state": {"method": "r²SCAN", "program": "dft", "energy_above_hull_meV_per_atom": 215}, "notes_on_the_results": {"notes": ["By their coarse meshes of k-points, the list's energies can be several meV off.", "The magnetic order is undecided, since the lowest states are too close to rank with confidence. One of them has a net moment of 0.6 μB per formula unit, and the values are for another. Spins are parallel out to 2.79 Å, and opposed in all of the Ti–Ti pairs at 3.02 Å and in half at 3.13 Å. DFT often gives a metal weak moments that the real one lacks, so this one's may not be real.", "This is the lowest state found from 75 collinear starts. The list's distances and energies, per Ti, are from rougher runs with fewer k-points, on the structure relaxed from parallel spins. With the two compared states relaxed and with the full k-points, this state lies 11.9 meV per Ti below the state that parallel spins led to. Some spins of a parallel start turned over by themselves, so there is no relaxed parallel state to compare with. The list leaves out further states, from −7.2 up."]}}